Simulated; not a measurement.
{"formula": "HoAl3Cl12", "space_group": "P3_112", "property": "electric field gradients and quadrupole couplings", "method": {"name": "r²SCAN+rVV10", "program": "our DFT code", "known_error": "In our tests on 74 crystals, 83 quadrupole couplings of various elements lay typically 10% from the measured ones, and within 25% four times in five, though small ones can be far off."}, "notes": ["The gradients are for atoms at rest. Vzz is the tensor's principal value of largest size. A coupling is the size of eQVzz/h, for the isotope's tabulated quadrupole moment Q (Stone, IAEA, INDC(NDS)-0833, 2021). A site's number counts its element's sites in the structure's order.", "Any hyperfine field from the 4f moments of Ho is left out.", "The remaining notes are on the crystal's structure and ground state.", "Ho is calculated as trivalent, with its 4f electrons held in the core, so their moment and levels are left out. Its PAW file is pslibrary's, regenerated with an added f projector that was set by agreement with VASP.", "The gap in r²SCAN+rVV10 is usually too narrow, but the 4f levels that are left out, above all Pr's and Tb's, can really lie inside a wide gap, and make the real one narrower still."], "caution": "Some of these results are doubtful; see the notes after them.", "values": {"sites": {"Ho": {"Vzz_1e21_V_per_m2": null}, "Al1": {"Vzz_1e21_V_per_m2": -1.16, "asymmetry": 0.61, "isotope": "27Al", "quadrupole_coupling_size_MHz": 4.11, "highest_NQR_line_MHz": 1.16}, "Al2": {"Vzz_1e21_V_per_m2": -2.82, "asymmetry": 0.94, "isotope": "27Al", "quadrupole_coupling_size_MHz": 9.99, "highest_NQR_line_MHz": 2.67}, "Cl1": {"Vzz_1e21_V_per_m2": 9.81, "asymmetry": 0.87, "Vzz_axis": "at 12° to its shortest bond (to Al)", "isotope": "35Cl", "quadrupole_coupling_size_MHz": 19.4, "highest_NQR_line_MHz": 10.9}, "Cl2": {"Vzz_1e21_V_per_m2": -9.01, "asymmetry": 0.87, "Vzz_axis": "at 90° to its shortest bond (to Al)", "isotope": "35Cl", "quadrupole_coupling_size_MHz": 17.8, "highest_NQR_line_MHz": 9.96}, "Cl3": {"Vzz_1e21_V_per_m2": 12.3, "asymmetry": 0.14, "Vzz_axis": "towards a neighbouring Al", "isotope": "35Cl", "quadrupole_coupling_size_MHz": 24.4, "highest_NQR_line_MHz": 12.2}, "Cl4": {"Vzz_1e21_V_per_m2": -8.33, "asymmetry": 0.91, "Vzz_axis": "at 88° to its shortest bond (to Al)", "isotope": "35Cl", "quadrupole_coupling_size_MHz": 16.5, "highest_NQR_line_MHz": 9.3}, "Cl5": {"Vzz_1e21_V_per_m2": 9.38, "asymmetry": 0.88, "Vzz_axis": "at 13° to its shortest bond (to Al)", "isotope": "35Cl", "quadrupole_coupling_size_MHz": 18.5, "highest_NQR_line_MHz": 10.4}, "Cl6": {"Vzz_1e21_V_per_m2": 12.6, "asymmetry": 0.08, "Vzz_axis": "towards a neighbouring Al", "isotope": "35Cl", "quadrupole_coupling_size_MHz": 24.9, "highest_NQR_line_MHz": 12.5}}}, "structure": {"cell": {"a": 10.323, "c": 15.286}, "sites": [["Ho", "3a", 0.1686, 0.8314, "1/3"], ["Al", "3b", 0.9291, 0.0709, "5/6"], ["Al", "6c", 0.0308, 0.4443, 0.2655], ["Cl", "6c", 0.0086, 0.1753, 0.5149], ["Cl", "6c", 0.0207, 0.4762, 0.6087], ["Cl", "6c", 0.1595, 0.3412, 0.2849], ["Cl", "6c", 0.1621, 0.5019, 0.8038], ["Cl", "6c", 0.2786, 0.1288, 0.3847], ["Cl", "6c", 0.5011, 0.1805, 0.8751]], "relaxed_in": "r²SCAN+rVV10", "starting_structure": "a calculated one from the Materials Project"}, "ground_state": {"method": "r²SCAN+rVV10", "program": "our DFT code", "energy_above_hull_meV_per_atom": 37, "magnetic_order_without_4f_moments": "none"}, "notes_on_the_results": {"notes": ["In 10²¹ V/m², Vzz comes out as +8.11 (asymmetry 0.54) at Ho. That isn't given as a value, since the 4f electrons are frozen as a round shell, which leaves out their own gradient.", "By Löwdin's projections, Cl1's p orbital along the axis of Vzz holds 1.68 electrons, and the two across it 1.85 each on average; Cl3's p orbital along the axis of Vzz holds 1.69 electrons, and the two across it 1.90 each on average; Cl6's p orbital along the axis of Vzz holds 1.69 electrons, and the two across it 1.90 each on average. These counts move charge from anions to cations, so they compare only between sites with like neighbours, and to about 0.03 electron. In our tests such counts followed large changes of a gradient, but not always those of about 10%.", "Where the asymmetry is near 1, Vzz's sign and axis say little."]}, "run_times": {"this_property": ["Our DFT code, r²SCAN+rVV10 single point with electric field gradients (48 atoms, 48 k-points): 42 s on 16 vCPUs (AMD EPYC).", "Our DFT code, r²SCAN+rVV10 single point (48 atoms, 48 k-points): 56 s on 16 vCPUs (AMD EPYC).", "Together these used 26 vCPU-minutes."]}}